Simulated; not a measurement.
{"formula": "Y4N2SeS2", "space_group": "C2/m", "property": "Bader charges", "method": {"name": "r²SCAN, with Bader's analysis of the density", "program": "our DFT code", "known_error": "In our tests on over 100 crystals, our DFT code's and VASP's mean charges of an element differed by 0.01 e in the median, and by about 0.3 e at most, in perchlorates, where our DFT code's match a calculation with all the electrons."}, "notes": ["A Bader charge is not an oxidation state: in a salt it's usually smaller, and in an alloy it also counts how the atoms share the space.", "Our own script averages the atoms' charges, and gives any maximum of the density on a bond between two like atoms of a non-metal or metalloid to those atoms.", "The remaining notes are on the crystal's structure and ground state.", "The gap in r²SCAN is typically 20 to 30% too narrow, by our tests."], "structure": {"cell": {"a": 12.991, "b": 3.854, "c": 10.015, "beta": 128.26}, "sites": [["Y", "4i", 0.2411, 0, 0.3551], ["Y", "4i", 0.4378, 0, 0.1547], ["N", "4i", 0.3563, 0, 0.6364], ["Se", "2a", 0, 0, 0], ["S", "4i", 0.1746, 0, 0.7822]], "relaxed_in": "r²SCAN", "starting_structure": "a calculated one, made by putting other elements into a structure from the Materials Project or the Crystallography Open Database and relaxing it with the learned potential PET-OMat"}, "values": {"mean_charges_e": {"Y": 2.0, "N": -1.85, "Se": -1.39, "S": -1.45}, "mean_basin_volumes_Å3": {"Y": 14.8, "N": 19.7, "Se": 30.1, "S": 34.0}}, "ground_state": {"method": "r²SCAN", "program": "our DFT code", "energy_above_hull_meV_per_atom": 19, "magnetic_order": "none"}, "run_times": {"this_property": ["Our DFT code, r²SCAN single point with Bader charges (9 atoms, 200 k-points): 16 s on 4 vCPUs (AMD EPYC)."]}}